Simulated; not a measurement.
{"formula": "Ce6Si4S17", "space_group": "P-1", "property": "a calculation that gave no result", "of": "an insulator's band gap by Slater's half-occupation idea, a semilocal stand-in for GW", "method": {"name": "the DFT-1/2 method, starting from the crystal as relaxed in r²SCAN", "program": "VASP 6.6.1", "in_general": "Ferreira, Marques and Teles's method (2008) adds to PBEsol the change in an atom's potential on losing half an electron, cut off to give the widest gap. It is self-consistent, without spin–orbit coupling. Against Tran and Blaha's measured gaps (2017), ours average 0.3 eV too wide for 32 semiconductors (at worst 1.0), and too narrow for five wide-gap oxides (0.5), seven wide-gap halides (1.0), and copper(I) oxide and halides (0.9). Quantum ESPRESSO 7.5's atomic code gives that change in the potential, and VASP the levels. Our own scripts trim the change, add it to the PAW data, choose the shells and radii, and find the band edges."}, "notes": ["Its times may leave out other runs that it had begun."], "structure": {"cell": {"a": 9.004, "b": 10.058, "c": 14.372, "alpha": 82.14, "beta": 86.82, "gamma": 89.3}, "sites": [["Ce", "2i", 0.0209, 0.2692, 0.4591], ["Ce", "2i", 0.0826, 0.5804, 0.1668], ["Ce", "2i", 0.1057, 0.8827, 0.8176], ["Ce", "2i", 0.3311, 0.9124, 0.342], ["Ce", "2i", 0.3686, 0.5671, 0.6759], ["Ce", "2i", 0.4472, 0.2376, 0.0009], ["Si", "2i", 0.231, 0.9384, 0.0985], ["Si", "2i", 0.2488, -0.0021, 0.5842], ["Si", "2i", 0.2513, 0.5589, 0.9241], ["Si", "2i", 0.2741, 0.5586, 0.3938], ["S", "2i", 0.0101, 0.8737, 0.1141], ["S", "2i", 0.0152, 0.9934, 0.6232], ["S", "2i", 0.0424, 0.6474, 0.9524], ["S", "2i", 0.0696, 0.6445, 0.7219], ["S", "2i", 0.1063, 0.7003, 0.3456], ["S", "2i", 0.1861, 0.4819, 0.5314], ["S", "2i", 0.2482, 0.1133, 0.1667], ["S", "2i", 0.2568, 0.3858, 0.8521], ["S", "2i", 0.2945, 0.8072, 0.5408], ["S", "2i", 0.2983, 0.4112, 0.3039], ["S", "2i", 0.3084, 0.1316, 0.4632], ["S", "2i", 0.3212, 0.9814, 0.9572], ["S", "2i", 0.3395, 0.4999, 0.0569], ["S", "2i", 0.3557, 0.0256, 0.7061], ["S", "2i", 0.3666, 0.7839, 0.1657], ["S", "2i", 0.3833, 0.7097, 0.8402], ["S", "2i", 0.4809, 0.6539, 0.3943]], "relaxed_in": "r²SCAN", "starting_structure": "a measured one from the Crystallography Open Database"}, "notes_on_the_results": {"notes": ["It was stopped before it finished."]}, "run_times": {"this_calculation": ["VASP, PBEsol-1/2 ground state and band-edge search, with the coarser runs that choose the correction, unfinished (54 atoms, 18 k-points, spin-polarised): 20 h on 60 vCPUs (Intel Xeon)."]}}